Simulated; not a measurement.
{"formula": "Rb3TlS3", "space_group": "C2/m", "property": "refractive index and optical absorption", "method": {"name": "r²SCAN+rVV10 by independent particles, moved to HSE06's gap, without excitons, local fields, phonons or spin–orbit coupling", "program": "dft", "known_error": "In our tests on 54 crystals with direct gaps over 1.2 eV, it missed the refractive index measured below the gap by 3% on average, while Abbe numbers were about a quarter too high, and absorption near the edge was often only half the measured."}, "notes": ["If p, d or f levels of Tl form a band edge, spin–orbit coupling mixes them, which can shrink the spread between polarisations.", "The onsets share the error of HSE06's gap. In our tests on 150 semiconductors to which it gave 1 to 4 eV, HSE06 missed the measured gap by 0.3 eV on average, and was up to about 1 eV too narrow in ionic ones.", "The remaining notes are on the crystal's structure and ground state.", "The gap in r²SCAN+rVV10 is typically 20 to 30% too narrow, by our tests."], "values": {"refractive_index_at_long_wavelengths": 2.0, "electronic_permittivity": 3.98, "refractive_index_at_589_nm": 2.12, "refractive_index_at_589_nm_by_polarisation": {"at 36° from a": 2.01, "along b": 2.16, "at 46° from c": 2.17}, "birefringence_at_long_wavelengths": 0.128, "birefringence_at_589_nm": 0.167, "abbe_number": 9.1, "onset_of_direct_absorption_at_1_per_μm_eV": 2.91, "onset_above_band_gap_eV": 0.04, "onset_of_direct_absorption_at_10_per_μm_eV": 3.31, "direct_absorption_at_589_nm_per_μm": 0, "efficiency_of_an_ideal_solar_cell_0.5_μm_thick_by_direct_absorption_percent": 5.7}, "structure": {"cell": {"a": 9.038, "b": 13.57, "c": 7.864, "beta": 100.51}, "sites": [["Rb", "4g", 0, 0.1748, 0], ["Rb", "4h", 0, 0.2387, 0.5], ["Rb", "4i", 0.3894, 0, 0.147], ["Tl", "4i", 0.1849, 0, 0.6484], ["S", "4i", 0.0994, 0, 0.3145], ["S", "8j", 0.1942, 0.3474, 0.2201]], "relaxed_in": "r²SCAN+rVV10", "starting_structure": "a calculated one from the Open Quantum Materials Database"}, "ground_state": {"method": "r²SCAN+rVV10", "program": "dft", "energy_above_hull_meV_per_atom": 0, "magnetic_order": "none"}, "notes_on_the_results": {"notes": ["Every transition is moved up by 0.65 eV, which makes the least direct gap 2.86 eV, as in HSE06. That is also its band gap.", "The transition across r²SCAN+rVV10's least direct gap, at Γ, is allowed: its Kane energy 2|p|²/m is 1.27 eV, as a mean over polarisations. Another strong transition lies only 0.09 eV higher, and isn't counted.", "Some polarisation reaches 1 per μm at 2.87 eV, and at 3.00 eV all of them do, a spread of 0.13 eV. The first polarisation lies at 44° from a and the last at 38° from c, 85° apart.", "Up to 10 eV, the mean ε₂, smoothed by 0.1 eV, has peaks of 3.5 at 3.7 eV, 4.4 at 4.8 eV, 5.0 at 5.6 eV and 4.5 at 7.3 eV.", "Sunlight (AM1.5G) offers 2.6 mA/cm² above the band gap of 2.86 eV, of which a film 500 nm thick on a mirror, with no reflection at its front, absorbs 2.4. With only the radiative loss of a perfect absorber with that gap, a film's efficiency would be 5.7%."]}, "run_times": {"this_property": ["HSE06 single point with band energies (14 atoms, 3×3×3 k-mesh, bands at 8 k-points): 35 s on 16 vCPUs (Intel Xeon).", "r²SCAN+rVV10 single point with independent-particle optics (14 atoms, 36 k-points, 140 bands, k·p interpolation between the k-points): 1.7 min on 4 vCPUs (Intel Xeon).", "r²SCAN+rVV10 single point with independent-particle optics (14 atoms, 36 k-points, 1 k-point for the optics, 29 empty bands): 64 s on 4 vCPUs (Intel Xeon).", "Together these used 20 vCPU-minutes."]}}